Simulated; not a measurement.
{"formula": "InGaSb2", "space_group": "I-42d", "property": "spin–orbit splittings at the band edges", "method": {"name": "r²SCAN with spin–orbit coupling", "program": "dft", "known_error": "In our tests on 11 semiconductors with no atom heavier than tellurium, r²SCAN's split-off energies were typically 5% under the measured ones (in Carrier and Wei, arXiv:cond-mat/0403409), while its gaps are usually too narrow, and its spin splittings have had only one test against measurement (Sakano et al., arXiv:1205.3005)."}, "notes": ["The bands, and so the gap, were made self-consistent with spin–orbit coupling, with no atom moved.", "The remaining notes are on the crystal's structure and ground state.", "The ground state's two gaps alone don't show whether spin–orbit coupling has inverted the bands.", "With spin–orbit coupling a gap in r²SCAN+rVV10 is usually too narrow, unless the bands are inverted, so it needn't be nearer the real one than the gap without."], "caution": "Some of these results are doubtful; see the notes after them.", "structure": {"cell": {"a": 6.322, "c": 12.562}, "sites": [["In", "4a", 0, 0, 0], ["Ga", "4b", 0, 0, 0.5], ["Sb", "8d", 0.2729, 0.25, 0.125]], "relaxed_in": "r²SCAN+rVV10", "starting_structure": "a calculated one from the Alexandria database"}, "values": {"r²SCAN_gap_without_the_coupling_eV": 0.28, "r²SCAN_gap_with_the_coupling_eV": 0.07, "valence_top_at": "Γ", "conduction_bottom_at": "Γ", "valence_spin_splitting_meV": 0, "valence_spin_splitting_coefficient_α_eV_Å": 0.06, "conduction_spin_splitting_meV": 0, "conduction_spin_splitting_coefficient_α_eV_Å": 0.07}, "measured": ["Measured on Ga0.5In0.5Sb (alloy, F-43m): band gap 0.34 eV.", "Measured on Ga0.5In0.5Sb (alloy, F-43m): band gap 0.43 eV."], "ground_state": {"method": "r²SCAN+rVV10", "program": "dft", "energy_above_hull_meV_per_atom": 5, "magnetic_order": "none"}, "notes_on_the_results": {"notes": ["In so narrow a gap the coupling may have inverted the bands, which this calculation doesn't check.", "r²SCAN's gap with the coupling, 0.07 eV, is well under HSE06's with spin–orbit coupling, 0.32, which can make the spin splittings many times too large.", "Without the coupling, the valence edge at Γ has three levels within 10 meV. With it, the second pair of levels there lies 5.6 meV lower than the first, and the third 718 meV lower. The closest fit to one threefold level has a split-off energy of 715 meV. That doesn't count as a value, since the coupling may have carried them past the other edge.", "Without the coupling, the conduction edge isn't a threefold level that lies clear of the other bands, so it gets no split-off energy.", "Spins at the valence edge: the band's two branches lie within 1 meV of each other. Near Γ they part by 2αk, with a linear coefficient α of 0.06 eV Å across [0 0 1] and next to nothing along it. The spins turn the opposite way to k as k goes round the point, in Dresselhaus's pattern. Their component along any one axis makes up at most 50% of their squared length, with each direction of k weighted by its splitting squared.", "Spins at the conduction edge: the band's two branches lie within 1 meV of each other. Near Γ they part by 2αk, with a linear coefficient α of 0.07 eV Å across [0 0 1] and next to nothing along it. The spins turn the opposite way to k as k goes round the point, in Dresselhaus's pattern. Their component along any one axis makes up at most 50% of their squared length, with each direction of k weighted by its splitting squared.", "The remaining notes are on the crystal's structure and ground state.", "In r²SCAN+rVV10, a gap as narrow as this crystal's is often half the real one, or less."]}, "run_times": {"this_property": ["r²SCAN single point, 2 runs (8 atoms): 5 s (36 k-points) and 20 s (147 k-points) on 4 vCPUs.", "r²SCAN single point with band energies, 3 runs (8 atoms, 5×5×5 k-mesh): from 15 s (bands at 3 k-points) to 27 s (bands at 61 k-points) on 4 vCPUs, summing to 64 s.", "r²SCAN+SOC single point with band energies (8 atoms, 75 k-points, with a search for the band edges): 56 s on 16 vCPUs (AMD EPYC).", "Together these used 21 vCPU-minutes."]}}